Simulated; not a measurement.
{"formula": "SrMnIrO6", "space_group": "P312", "property": "effective masses", "method": {"name": "r²SCAN+U without spin–orbit coupling or phonons, as the bare bands' conductivity masses, averaged over each edge's carriers at 300 K", "program": "The DFT code and BoltzTraP2 26.3.1"}, "notes": ["A carrier's mass is the harmonic mean over directions.", "The distance to the next band is the least at one k-point, among the states within 0.1 eV of the edge.", "Spin–orbit coupling on its heavy atoms can change the masses markedly.", "The moments are held in their order, which a real crystal may have lost at 300 K. Another order, even of nearly the same energy, can halve or double a heavy mass.", "Values are capped at 50 mₑ. A heavier mass is only rough, and the interpolation's noise can make it far too light.", "These masses can depend strongly on the U, and with the same U two codes differed by a quarter in one of our tests. Real carriers in such a crystal may hop as small polarons, which are left out.", "The remaining notes are on the crystal's structure and ground state.", "The magnetic orders were compared without spin–orbit coupling, which is strong on Ir, and can change which is lowest.", "r²SCAN+U can choose the wrong magnetic order, or give one to a crystal that really has none."], "caution": "Some of these results are doubtful; see the notes after them.", "structure": {"cell": {"a": 5.08, "c": 5.366}, "sites": [["Sr", "1a", 0, 0, 0], ["Mn", "1d", "1/3", "2/3", 0.5], ["Ir", "1f", "2/3", "1/3", 0.5], ["O", "6l", 0.0045, 0.379, 0.6961]], "relaxed_in": "r²SCAN+U (U = 1.7 eV on Mn)", "starting_structure": "a calculated one from the Alexandria database"}, "values": {"electron_mass_mₑ": 7.0, "electron_masses_by_direction_mₑ": {"in the ab plane": 4.7, "along c": "over 50"}, "electron_density_of_states_mass_mₑ": 5.3, "effective_density_of_conduction_states_at_300_K_per_cm3": 3.1e+20, "distance_to_the_next_conduction_band_of_its_spin_eV": 0.38, "hole_mass_mₑ": 3.4, "hole_masses_by_direction_mₑ": {"in the ab plane": 2.4, "along c": 20}, "hole_density_of_states_mass_mₑ": 4.9, "effective_density_of_valence_states_at_300_K_per_cm3": 2.7e+20, "distance_to_the_next_valence_band_of_its_spin_eV": 0.3}, "ground_state": {"method": "r²SCAN+U", "program": "dft", "energy_above_hull_meV_per_atom": 0, "magnetic_order": "antiferromagnetic"}, "notes_on_the_results": {"notes": ["Electrons: 4.72 mₑ in the ab plane and 130 along c, with a harmonic mean of 6.96. Their density-of-states mass, with all bands and valleys, is 5.33 mₑ. At the edge's own wavevector, the next band of its spin lies 0.46 eV higher. Among the states within 0.1 eV of the edge, that vertical distance falls to about 0.38 eV.", "The gap of these bands, 0.63 eV, is well under HSE06's, 1.79, but HSE06 can overstate the gaps of such compounds, so either may be the nearer.", "The magnetic cell is twice as large as the crystal's primitive cell. That folds the bands, so the next band can be the same one, brought from another wavevector.", "The remaining notes are on the crystal's structure and ground state.", "The crystal has moments on Ir, which has no U, and in our tests on such compounds the gap in r²SCAN+U was typically a third of HSE06's."], "on_the_method": {"known_error": "We have no test on magnets or on bands as narrow as its electrons' and holes', whose masses depend strongly on the functional and the U, and whose real carriers often hop as small polarons."}}, "run_times": {"this_property": ["r²SCAN+U single point with band energies, 6 runs (18 atoms, 256 k-points, spin-polarised): from 15 s (bands at 1 k-point) to 57 s (bands at 320 k-points) on 16 vCPUs (AMD EPYC), summing to 3.4 min.", "BoltzTraP2, band interpolation and Boltzmann transport (18 atoms, 10 bands, 133 irreducible k-points): 7 s on 4 vCPUs (Intel Xeon).", "Together these used 54 vCPU-minutes."]}}